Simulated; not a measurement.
{"formula": "Zn(NH3)CO3", "space_group": "Pna2_1", "property": "orbital make-up of the electronic states", "method": {"name": "r²SCAN+rVV10, with Löwdin's projections of the states", "program": "our DFT code", "known_error": "In our tests on 61 crystals, our DFT code and VASP agreed within 0.05 eV on a centre and 1 point on a share nine times in ten, but another choice of orbitals often changes a share by 10 to 60% of itself, and typically moves a centre by 0.1 eV, or by 0.3 for an early metal's d and 0.7 for a metal's p."}, "notes": ["Our DFT code projects the states on free atoms' orbitals, made orthogonal by Löwdin's method, and our own script averages over energy, so counts and shares are approximate.", "A shell's centre is the mean energy of the middle 80% of its filled states, over all its element's atoms, and its marks are the means around their 10% and 90% points. Its count includes its share of the bonds, so a formally empty shell has one too.", "What a shell has below the lowest energy that is counted, as in the 2s bands of N, O and F, is left out, so its count can be short.", "In our tests against measurement (in arXiv:1505.05245 and arXiv:2007.11150), r²SCAN put the d states of Zn and Cd 1.6 to 3.2 eV too high.", "Energies are from the valence-band top, and states are counted down to −12 eV, or −17 for Zn 3d. A shell may have gaps between its marks, so its centre is a mean and needn't be a level. Weight in a distant band can pull a mark far out, and the centre too.", "The shares of the highest filled and the lowest empty state are means over any states that are degenerate with them. Those within 0.3 eV can differ, since a flatter band nearby can outweigh that state.", "The remaining notes are on the crystal's structure and ground state.", "The gap in r²SCAN+rVV10 is typically 20 to 30% too narrow, by our tests."], "caution": "Some of these results are doubtful; see the notes after them.", "structure": {"cell": {"a": 9.197, "b": 7.543, "c": 5.256}, "sites": [["Zn", "4a", 0.1425, 0.1826, 0], ["C", "4a", 0.122, 0.8617, 0.2579], ["O", "4a", -0.0148, 0.8935, 0.2242], ["O", "4a", 0.1606, 0.7189, 0.3733], ["O", "4a", 0.2181, 0.9688, 0.1746], ["N", "4a", 0.0606, 0.3456, 0.2606], ["H", "4a", 0.0447, 0.6303, 0.7114], ["H", "4a", 0.0611, 0.2818, 0.4321], ["H", "4a", 0.1099, 0.4656, 0.2863]], "relaxed_in": "r²SCAN+rVV10", "starting_structure": "a calculated one from the Materials Project"}, "values": {"filled_shells": {"Zn 3d": {"electrons_per_atom": 9.9, "centre_eV": -4.28, "lower_mark_eV": -5.8, "upper_mark_eV": -2.4}, "C 2p": {"electrons_per_atom": 1.4, "centre_eV": -6.05, "lower_mark_eV": -7.2, "upper_mark_eV": -4.3}, "O 2p": {"electrons_per_atom": 4.9, "centre_eV": -3.29, "lower_mark_eV": -7.6, "upper_mark_eV": -0.6}, "N 2p": {"electrons_per_atom": 4.4, "centre_eV": -5.42, "lower_mark_eV": -7.1, "upper_mark_eV": -1.7}, "H 1s": {"electrons_per_atom": 0.4, "centre_eV": -6.67, "lower_mark_eV": -7.4, "upper_mark_eV": -5.1}}, "shares_within_0.3_eV_of_the_valence_band_top_percent": {"O 2p": 88, "Zn 3d": 9, "N 2p": 1, "the rest": 2}, "shares_within_0.3_eV_of_the_conduction_band_bottom_percent": {"H 1s": 21, "O 2p": 3, "C 2p": 1, "N 2p": 1, "the rest": 75}, "shares_of_the_highest_filled_state_percent": {"O 2p": 88, "Zn 3d": 10, "N 2p": 1, "the rest": 1}, "shares_of_the_lowest_empty_state_percent": {"H 1s": 21, "O 2p": 2, "the rest": 76}}, "ground_state": {"method": "r²SCAN+rVV10", "program": "our DFT code", "energy_above_hull_meV_per_atom": 3, "magnetic_order": "none"}, "notes_on_the_results": {"notes": ["The rest of the states lies in shells that aren't named, such as most elements' outer s, or in no orbital, as between the atoms. At the conduction-band bottom it is so large that the named shells are a poor description. Most metals' empty p shells aren't projected on, so their neighbours' counts and shares take in part of that weight.", "The remaining notes are on the crystal's structure and ground state.", "The crystal's relaxation moved far from the starting structure."]}, "run_times": {"this_property": ["Our DFT code, r²SCAN+rVV10 single point with density of states (36 atoms, 60 k-points, 528-point k-mesh for the density of states): 80 s on 16 vCPUs (AMD EPYC)."]}}